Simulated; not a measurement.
{"formula": "C17H16N2", "space_group": "P-1", "property": "band gap", "method": {"name": "HSE06, without phonons or spin–orbit coupling, but for the values that name the coupling", "program": "dft", "known_error": ""}, "notes": ["Coordinates of k are in the reciprocal axes of the conventional cell."], "values": {"band_gap_eV": 3.58, "gap_type": "indirect", "valence_top_at": "zone-boundary point k = (0.5, 0, −0.5)", "conduction_bottom_at": "zone-boundary point k = (0.5, 0, 0)", "least_direct_gap_eV": 3.65, "least_direct_gap_at": "zone-boundary point k = (0.5, 0, 0)", "band_gap_with_spin_orbit_eV": 3.58}, "structure": {"cell": {"a": 7.842, "b": 8.358, "c": 9.931, "alpha": 82.32, "beta": 89.11, "gamma": 79.53}, "sites": [["C", "2i", 0.0334, 0.3086, 0.4294], ["C", "2i", 0.0175, 0.754, 0.6836], ["C", "2i", 0.0449, 0.7225, 0.4459], ["C", "2i", 0.1475, 0.848, 0.6713], ["C", "2i", 0.1803, 0.2139, 0.9666], ["C", "2i", 0.1766, 0.8158, 0.4332], ["C", "2i", 0.1972, 0.3761, 0.9703], ["C", "2i", 0.2272, 0.8778, 0.5472], ["C", "2i", 0.2529, 0.9122, 0.0635], ["C", "2i", 0.2574, 0.8536, 0.3002], ["C", "2i", 0.2729, 0.0882, 0.0575], ["C", "2i", 0.3091, 0.4137, 0.0644], ["C", "2i", 0.3867, 0.1259, 0.152], ["C", "2i", 0.4061, 0.289, 0.1527], ["C", "2i", 0.4272, 0.2543, 0.6216], ["C", "2i", 0.4419, 0.8776, 0.3005], ["C", "2i", 0.4367, 0.4236, 0.6601], ["H", "2i", 0.0059, 0.6752, 0.357], ["H", "2i", 0.0454, 0.269, 0.2197], ["H", "2i", 0.0929, 0.1842, 0.8936], ["H", "2i", 0.1351, 0.3816, 0.42], ["H", "2i", 0.1238, 0.4732, 0.8994], ["H", "2i", 0.1869, 0.9009, 0.7569], ["H", "2i", 0.1715, 0.8971, 0.9796], ["H", "2i", 0.3268, 0.9532, 0.5389], ["H", "2i", 0.3223, 0.5402, 0.0673], ["H", "2i", 0.2998, 0.2226, 0.6435], ["H", "2i", 0.3355, 0.5173, 0.6078], ["H", "2i", 0.3805, 0.8334, 0.0564], ["H", "2i", 0.4188, 0.4244, 0.7693], ["H", "2i", 0.4379, 0.542, 0.3667], ["H", "2i", 0.4488, 0.2552, 0.5122], ["H", "2i", 0.4976, 0.3145, 0.2241], ["N", "2i", 0.1676, 0.8679, 0.1912], ["N", "2i", 0.4936, 0.0045, 0.2375]], "relaxed_in": "r²SCAN+rVV10", "starting_structure": "a measured one from the Crystallography Open Database"}, "ground_state": {"method": "r²SCAN+rVV10", "program": "dft", "energy_above_hull_meV_per_atom": 181, "band_gap_eV": 2.62, "magnetic_order": "none"}, "notes_on_the_results": {"notes": ["Spin–orbit coupling doesn't change the gap in r²SCAN on this structure, and so is taken not to change HSE06's.", "The remaining notes are on the crystal's structure and ground state.", "Its volume ends 7% smaller than in the measured structure from which it began. The calculation leaves out thermal and zero-point expansion."]}, "run_times": {"this_property": ["HSE06 single point with band energies (70 atoms, 18 k-points, bands at 6 k-points): 54 s on 32 vCPUs (Intel Xeon).", "r²SCAN single point, 2 runs (70 atoms): 6 s (18 k-points) and 14 s (64 k-points) on 16 vCPUs (AMD EPYC).", "r²SCAN single point with band energies, 2 runs (70 atoms, 18 k-points): 12 s (bands at 44 k-points) and 17 s (bands at 94 k-points) on 16 vCPUs (AMD EPYC).", "r²SCAN+SOC single point with band energies (70 atoms, 18 k-points, with a search for the band edges over many further k-points): 21 s on 16 vCPUs (AMD EPYC).", "Together these used 47 vCPU-minutes.", "Of these, the runs added for a study of the band edges with spin–orbit coupling (methods run: r²SCAN, r²SCAN+SOC) used 19 vCPU-minutes.", "A calculation may also rest on runs that weren't added for it."]}}